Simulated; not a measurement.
{"formula": "K2Sn2S5", "space_group": "C2/c", "property": "electric field gradients and quadrupole couplings", "method": {"name": "r²SCAN+rVV10", "program": "dft", "known_error": "In our tests on 74 crystals, 83 quadrupole couplings of various elements lay typically 10% from the measured ones, and within 25% four times in five, though small ones can be far off."}, "notes": ["The gradients are for atoms at rest. Vzz is the tensor's principal value of largest size. A coupling is the size of eQVzz/h, for the isotope's tabulated quadrupole moment Q (Stone, IAEA, INDC(NDS)-0833, 2021). A site's number counts its element's sites in the structure's order.", "Spin–orbit coupling is left out, which can move the gradients at and beside Sn. In our tests it moved some heavy elements' by next to nothing, and Bi's in Bi₂Se₃ by over half.", "The remaining notes are on the crystal's structure and ground state.", "The gap in r²SCAN+rVV10 is typically 20 to 30% too narrow, by our tests."], "caution": "Some of these results are doubtful; see the notes after them.", "structure": {"cell": {"a": 11.04, "b": 7.705, "c": 11.628, "beta": 108.19}, "sites": [["K", "8f", 0.2219, 0.1653, 0.3177], ["Sn", "8f", 0.0934, 0.3419, 0.9416], ["S", "4e", 0, 0.8236, 0.25], ["S", "8f", 0.02, 0.3677, 0.1191], ["S", "8f", 0.1965, 0.0476, 0.0396]], "relaxed_in": "r²SCAN+rVV10", "starting_structure": "a calculated one from the Materials Project"}, "values": {"sites": {"K": {"Vzz_1e21_V_per_m2": -1.35, "asymmetry": 0.7, "Vzz_axis": "at 41° to its shortest bond (to S)", "isotope": "39K", "quadrupole_coupling_size_MHz": 1.97, "highest_NQR_line_MHz": 1.06}, "Sn": {"Vzz_1e21_V_per_m2": -5.72, "asymmetry": 0.46}, "S1": {"Vzz_1e21_V_per_m2": 13.0, "asymmetry": 0.95, "isotope": "33S", "quadrupole_coupling_size_MHz": 21.8, "highest_NQR_line_MHz": 12.5}, "S2": {"Vzz_1e21_V_per_m2": 11.8, "asymmetry": 0.71, "isotope": "33S", "quadrupole_coupling_size_MHz": 19.7, "highest_NQR_line_MHz": 10.7}, "S3": {"Vzz_1e21_V_per_m2": -11.7, "asymmetry": 0.93, "isotope": "33S", "quadrupole_coupling_size_MHz": 19.6, "highest_NQR_line_MHz": 11.1}}}, "ground_state": {"method": "r²SCAN+rVV10", "program": "dft", "energy_above_hull_meV_per_atom": 0, "magnetic_order": "none"}, "notes_on_the_results": {"notes": ["Where the asymmetry is near 1, Vzz's sign and axis say little."]}, "run_times": {"this_property": ["r²SCAN+rVV10 single point with electric field gradients (18 atoms, 96 k-points): 13 s on 16 vCPUs (AMD EPYC)."]}}